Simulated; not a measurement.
{"formula": "Li2CaPuS4", "space_group": "I-4m2", "property": "band gap", "method": {"name": "HSE06, without phonons or spin–orbit coupling", "program": "dft", "known_error": "We have no test on such magnets, and in our tests on four magnetic dioxides of actinides HSE06 missed the measured gap by 0.3 eV on average."}, "notes": ["Whether the gap is direct is judged in the zone of the magnetic cell, which is twice as large as the crystal's primitive cell and folds its bands.", "Spin–orbit coupling, which is left out, splits a partly filled f shell, and may change this gap markedly.", "The remaining notes are on the crystal's structure and ground state.", "A partly filled 5f shell has several states in r²SCAN, and a calculation can end in one that is up to 0.1 eV per atom above the lowest, with another gap and another ranking of the magnetic orders.", "r²SCAN puts the filled 5f levels of plutonium too high and the empty ones too low, so the real gap may be much wider than r²SCAN's.", "r²SCAN can choose the wrong magnetic order, or give one to a crystal that really has none."], "caution": "The crystal's structure or ground state is in some doubt; see the notes after the results.", "values": {"band_gap_eV": 1.58, "gap_type": "indirect", "least_direct_gap_eV": 1.69, "band_gap_with_spin_orbit_eV": null}, "structure": {"cell": {"a": 5.475, "c": 11.168}, "sites": [["Li", "2a", 0, 0, 0], ["Li", "2c", 0, 0.5, 0.25], ["Ca", "2b", 0, 0, 0.5], ["Pu", "2d", 0, 0.5, 0.75], ["S", "4e", 0, 0, 0.2478], ["S", "4f", 0, 0.5, 0.5148]], "relaxed_in": "r²SCAN", "starting_structure": "a calculated one from the Alexandria database"}, "ground_state": {"method": "r²SCAN", "program": "dft", "energy_above_hull_meV_per_atom": 30, "band_gap_eV": 0.95, "band_gap_with_spin_orbit_eV": 0.82, "magnetic_order": "antiferromagnetic", "kind_of_order_is_decided_in_this_method": false}, "notes_on_the_results": {"notes": ["HSE06 with spin–orbit coupling isn't set up here for magnets. The change that the coupling makes in r²SCAN would leave a gap of 1.45 eV, but what it does to this partly filled shell there needn't hold in HSE06.", "The remaining notes are on the crystal's structure and ground state.", "The ground state's moments on plutonium are the spins alone, without the orbital moments that spin–orbit coupling brings. The real moments on plutonium, and their order, may be quite different, or they may vanish.", "In its magnetic order, a distortion strains the crystal by up to 0.4%, which is averaged out in the structure that is given.", "Its orders lie further apart than couplings of spins could put them, mostly by their fillings of the 5f orbitals, so the order is in doubt."]}, "run_times": {"this_property": ["HSE06 single point with band energies, 2 runs (16 atoms, 3×3×3 k-mesh, bands at 7 k-points, spin-polarised): 8.2 to 8.6 min each on 16 vCPUs (Intel Xeon).", "PBEsol+U single point, 2 runs (16 atoms, 8 k-points, spin-polarised): 11 s each on 4 vCPUs (Intel Xeon).", "PBEsol+U search for the lowest filling of the orbitals (16 atoms, 8 k-points, spin-polarised, light settings): 41 s on 4 vCPUs (Intel Xeon).", "Together these used 4.5 vCPU-hours."]}}